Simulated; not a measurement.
{"formula": "Y8GeP3Te3", "space_group": "R-3m", "property": "electric field gradients and quadrupole couplings", "method": {"name": "r²SCAN+rVV10", "program": "dft", "known_error": "In our tests on 74 crystals, 83 quadrupole couplings of various elements lay typically 10% from the measured ones, and within 25% four times in five, though small ones can be far off."}, "notes": ["The gradients are for atoms at rest. Vzz is the tensor's principal value of largest size. A coupling is the size of eQVzz/h, for the isotope's tabulated quadrupole moment Q (Stone, IAEA, INDC(NDS)-0833, 2021). A site's number counts its element's sites in the structure's order.", "Spin–orbit coupling is left out, which can move the gradients at and beside Te. In our tests it moved some heavy elements' by next to nothing, and Bi's in Bi₂Se₃ by over half."], "caution": "Some of these results are doubtful; see the notes after them.", "structure": {"cell": {"a": 8.208, "c": 20.834}, "sites": [["Y", "6c", 0, 0, 0.2631], ["Y", "18h", 0.1635, 0.8365, 0.5935], ["Ge", "3a", 0, 0, 0], ["P", "9e", 0.5, 0, 0], ["Te", "9d", 0.5, 0, 0.5]], "relaxed_in": "r²SCAN+rVV10", "starting_structure": "a calculated one from the Alexandria database"}, "values": {"sites": {"Y1": {"Vzz_1e21_V_per_m2": 0.36, "asymmetry": 0.0}, "Y2": {"Vzz_1e21_V_per_m2": 1.78, "asymmetry": 0.28}, "Ge": {"Vzz_1e21_V_per_m2": 1.34, "asymmetry": 0.0, "Vzz_axis": "along c", "isotope": "73Ge", "quadrupole_coupling_size_MHz": 6.33, "highest_NQR_line_MHz": 1.05}, "P": {"Vzz_1e21_V_per_m2": 0.69, "asymmetry": 0.55}, "Te": {"Vzz_1e21_V_per_m2": -4.31, "asymmetry": 0.25}}}, "ground_state": {"method": "r²SCAN+rVV10", "program": "dft", "energy_above_hull_meV_per_atom": 69, "magnetic_order": "none"}, "notes_on_the_results": {"notes": ["By Löwdin's projections, Ge's p orbital along the axis of Vzz holds 1.14 electrons, and the two across it 1.14 each on average. These counts move charge from anions to cations, so they compare only between sites with like neighbours, and to about 0.03 electron. In our tests an imbalance of under 0.2 electron followed the gradient poorly.", "At Y1, Y2, P and Te, a coarser mesh of k-points may change the gradient by up to a quarter, or by 0.04 × 10²¹ V/m² where it is small."]}, "run_times": {"this_property": ["r²SCAN+rVV10 single point with electric field gradients, 2 runs (15 atoms): 12 s (6×6×6 k-mesh) and 19 s (8×8×8 k-mesh) on 16 vCPUs (AMD EPYC).", "r²SCAN+rVV10 single point (15 atoms, 6×6×6 k-mesh): 24 s on 16 vCPUs (AMD EPYC).", "Together these used 15 vCPU-minutes."]}}